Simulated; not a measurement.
{"formula": "SbSiTe3", "space_group": "R-3", "property": "point defect", "of": {"defect": "As on Te's site"}, "method": {"name": "r²SCAN+rVV10 supercell at one k-point, searched from several starting structures in PBEsol, corrected for its size, and set against HSE06's band edges", "program": "VASP 6.6.1, with our DFT code for the band edges and the permittivity, and pydefect 0.10.1 for the correction", "known_error": "Twenty-four acceptors' levels were 0.26 eV from measured ones on average, and mostly too deep; formation energies were 0.5 eV off for Schottky and Frenkel pairs, nearly all in halides, and a like calculation of neutral oxygen vacancies was 0.8 eV off."}, "notes": ["Charges from +1 to −1 were calculated, in a supercell of 50 atoms whose images lie 11.0 Å apart. There, at one mean-value k-point, away from Γ, VASP relaxed six defect structures with PBEsol, and then, with r²SCAN+rVV10, the best at each charge that the defect held. A relaxation stops, often at its first step in the second functional, once it is predicted to gain under 4 meV more in the first or 8 meV in the second, and that gain is counted. One that runs out of steps may have up to 50 meV left. The size correction (after Kumagai and Oba) uses a static permittivity of 11 to 45 by axis.", "Only the nearest neighbours are listed, so longer bonds may be left out.", "The remaining notes are on the crystal's structure and ground state.", "Without spin–orbit coupling, a narrow gap in r²SCAN+rVV10 of a compound of Sb, Te, Hg or Tl can be too wide as well as too narrow.", "With spin–orbit coupling a gap in r²SCAN+rVV10 is usually too narrow, so it needn't be nearer the real one than the gap without."], "structure": {"cell": {"a": 7.204, "c": 21.642}, "sites": [["Sb", "6c", 0, 0, 0.1666], ["Si", "6c", 0, 0, 0.4468], ["Te", "18f", -0.0001, 0.3321, 0.5904]], "relaxed_in": "r²SCAN+rVV10", "starting_structure": "a calculated one from the Open Quantum Materials Database"}, "values": {"host_band_gap_eV": 0.92, "stable_charges": [0, -1], "transition_levels": [{"charges": "0/-1", "above_valence_band_eV": 0.01, "below_conduction_band_eV": 0.91, "kind": "shallow acceptor"}], "formation_energy_with_fermi_level_at_valence_band_top_eV": {"0": 0.48, "-1": 0.49}, "formation_energy_with_fermi_level_in_mid_gap_eV": 0.03, "growth_for_these_energies": {"favours_the_defect": "most", "chemical_potentials_from_elements_at_0_K_eV": {"As": -0.09, "Te": -0.15}, "in_equilibrium_with": ["solid Sb₂Te₃ from the Materials Project", "solid SiAs (structure by analogy)", "solid SiAs₂ from the Materials Project"]}}, "ground_state": {"method": "r²SCAN+rVV10", "program": "our DFT code", "energy_above_hull_meV_per_atom": 0, "magnetic_order": "none"}, "notes_on_the_results": {"notes": ["Aligned by the mean electrostatic potential, HSE06's valence-band top lies 0.14 eV below r²SCAN+rVV10's, and its conduction-band bottom 0.08 eV above r²SCAN+rVV10's, whose gap is 0.71 eV with the supercell's settings. These values leave out spin–orbit coupling, which narrows the ground state's gap by 0.22 eV. Unless it is said below, a deep level stays put while those edges move, so its depth changes by that edge's shift.", "The level (0/−1) is shallow: no deeper state of its hole was found by a search that began in PBEsol, and a hydrogen-like model with a calculated band mass of 0.74 free-electron masses binds it by roughly 0.013 eV.", "At a charge of −1, it has 1 Si at 2.36 Å and 2 Sb at 2.76 to 2.80 Å, where Te had 1 Si at 2.52 Å.", "With the Fermi level less than 0.43 eV below the conduction-band bottom its energy is below zero, so it would form until it had pushed the Fermi level back."]}, "run_times": {"this_property": ["Our DFT code, r²SCAN single point, 2 runs (10 atoms): 11 s (32 k-points) and 14 s (5×5×5 k-mesh) on 4 vCPUs (Intel Xeon).", "Our DFT code, r²SCAN single point with band energies, 5 runs (10 atoms): from 12 s (4×4×4 k-mesh, bands at 4 k-points) to 41 s (81 k-points, bands at 90 k-points) on 4 vCPUs (Intel Xeon), summing to 1.7 min.", "Our DFT code, HSE06 single point with band energies (10 atoms, 4×4×4 k-mesh, bands at 2 k-points): 79 s on 16 vCPUs (AMD EPYC).", "Our DFT code, r²SCAN DFPT Γ-point phonons, permittivity and Born charges with their ground state (10 atoms, 5×5×5 k-mesh, further k-points of its own for the field's response): 8.8 min on 4 vCPUs (Intel Xeon 6975P-C).", "pydefect, finite-size charge corrections, 5 runs: 2 to 3 s each on 4 vCPUs (AMD EPYC), summing to 13 s.", "Its runs, timed or not, include those on the perfect crystal, and any on an element, but not those behind its hull of competing phases."]}}